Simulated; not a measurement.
{"formula": "SrAgSn2", "space_group": "Cmcm", "property": "electric field gradients and quadrupole couplings", "method": {"name": "r²SCAN", "program": "dft", "known_error": "In our tests on 74 crystals, 83 quadrupole couplings of various elements lay typically 10% from the measured ones, and within 25% four times in five, though small ones can be far off."}, "notes": ["The gradients are for atoms at rest. Vzz is the tensor's principal value of largest size. A coupling is the size of eQVzz/h, for the isotope's tabulated quadrupole moment Q (Stone, IAEA, INDC(NDS)-0833, 2021).", "Spin–orbit coupling is left out, which can move the gradients at and beside Sn. In our tests it moved some heavy elements' by next to nothing, and Bi's in Bi₂Se₃ by over half."], "caution": "Some of these results are doubtful; see the notes after them.", "values": {"sites": {"Sr": {"Vzz_1e21_V_per_m2": 1.38, "asymmetry": 0.15, "Vzz_axis": "along b (towards a neighbouring Ag)", "isotope": "87Sr", "quadrupole_coupling_size_MHz": 10.2, "highest_NQR_line_MHz": 1.7}, "Ag": {"Vzz_1e21_V_per_m2": 2.63, "asymmetry": 0.17}, "Sn": {"Vzz_1e21_V_per_m2": 10.3, "asymmetry": 0.88}}}, "structure": {"cell": {"a": 4.8, "b": 11.925, "c": 7.506}, "sites": [["Sr", "4c", 0, 0.0858, 0.25], ["Ag", "4c", 0, 0.8058, 0.25], ["Sn", "8f", 0, 0.3742, 0.0516]], "relaxed_in": "r²SCAN", "starting_structure": "a calculated one from the Alexandria database"}, "ground_state": {"method": "r²SCAN", "program": "dft", "energy_above_hull_meV_per_atom": 65, "magnetic_order": "none"}, "notes_on_the_results": {"notes": ["At Ag and Sn, a coarser mesh of k-points may change the gradient by up to a quarter, or by 0.04 × 10²¹ V/m² where it is small.", "Where the asymmetry is near 1, Vzz's sign and axis say little.", "The remaining notes are on the crystal's structure and ground state.", "Another structure of this formula, one built by analogy with a form of SrCuSn₂, in space group Cmcm too but with its atoms arranged differently, lies 60 meV per atom below the crystal."]}, "run_times": {"this_property": ["r²SCAN single point with electric field gradients, 2 runs (8 atoms): 10 s (960 k-points) and 23 s (1,944 k-points) on 16 vCPUs (AMD EPYC)."]}}